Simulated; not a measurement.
{"formula": "Sm6WO12", "space_group": "R-3", "property": "effective masses", "method": {"name": "r²SCAN without spin–orbit coupling or phonons, as the bare bands' conductivity masses, averaged over each edge's carriers at 300 K", "program": "Our DFT code and BoltzTraP2 26.3.1"}, "notes": ["A carrier's mass is the harmonic mean over directions.", "The distance to the next band is the least at one k-point, among the states within 0.1 eV of the edge.", "Spin–orbit coupling on its heavy atoms can change the masses markedly.", "Real 4f levels, which are left out, can lie within the gap, and then take the place of a band edge.", "Coordinates of k are in the reciprocal axes of the conventional cell.", "The remaining notes are on the crystal's structure and ground state.", "Sm is calculated as trivalent, with its 4f electrons held in the core, so their moment and levels are left out. Its PAW file is pslibrary's, regenerated with an added f projector that was set by agreement with VASP.", "Sm's empty 4f level may really lie below the conduction band, and narrow the gap.", "The gap in r²SCAN is usually too narrow, unless a real 4f level lies inside it.", "With spin–orbit coupling a gap in r²SCAN is usually too narrow, so it needn't be nearer the real one than the gap without.", "The ground state's values with spin–orbit coupling are our DFT code's without it, plus the changes that VASP finds in r²SCAN, since our DFT code can't add it with our PAW files that hold 4f electrons in the core."], "caution": "Some of these results are doubtful; see the notes after them.", "values": {"electron_mass_mₑ": 9.0, "electron_masses_by_direction_mₑ": {"in the ab plane": 14, "along c": 5.2}, "electron_density_of_states_mass_mₑ": 13, "effective_density_of_conduction_states_at_300_K_per_cm3": 1.2e+21, "conduction_bottom_at": "near k = (0.03, 0.92, 0.04)", "distance_to_the_next_conduction_band_eV": 0.05, "hole_mass_mₑ": 3.5, "hole_masses_by_direction_mₑ": {"in the ab plane": 2.6, "along c": 9.1}, "hole_density_of_states_mass_mₑ": 11, "effective_density_of_valence_states_at_300_K_per_cm3": 9e+20, "valence_top_at": "near k = (0.48, −0.43, 0.17)", "distance_to_the_next_valence_band_eV": 0.0}, "structure": {"cell": {"a": 9.99, "c": 9.569}, "sites": [["Sm", "18f", 0.0449, 0.2565, 0.6445], ["W", "3a", 0, 0, 0], ["O", "18f", 0.0354, 0.2249, 0.4021], ["O", "18f", 0.0393, 0.1798, 0.8904]], "relaxed_in": "r²SCAN", "starting_structure": "a calculated one from the Alexandria database"}, "ground_state": {"method": "r²SCAN", "program": "our DFT code", "energy_above_hull_meV_per_atom": 0, "magnetic_order_without_4f_moments": "none"}, "notes_on_the_results": {"notes": ["The remaining notes are on the crystal's structure and ground state.", "The ground state's band edges weren't searched for again with spin–orbit coupling, so its gap with that may be too wide."], "on_the_method": {"known_error": "We have no test on bands as narrow as its electrons' and holes', whose masses depend strongly on the functional, and whose real carriers often hop as small polarons."}}, "run_times": {"this_property": ["Our DFT code, r²SCAN single point with band energies, 5 runs (19 atoms, 54 k-points): from 9 s (bands at 295 k-points) to 61 s (bands at 320 k-points) on 16 vCPUs, summing to 1.9 min.", "Our DFT code, r²SCAN single point with band energies, 2 runs (19 atoms, 54 k-points): 14 s (bands at 2 k-points) and 25 s (bands at 28 k-points) on 4 vCPUs (Intel Xeon).", "BoltzTraP2, band interpolation and Boltzmann transport (19 atoms, 8 bands, 595 irreducible k-points): 27 s on 4 vCPUs (Intel Xeon).", "Together these used 35 vCPU-minutes."]}}